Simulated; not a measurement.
{"pair": "K–Br", "atomic_numbers": [19, 35], "series": ["Short-range repulsion between K and another atom", "Short-range repulsion between Br and another atom"], "about": "The energy of two neutral atoms as they're pushed together, over that of the separate atoms in the same method. It sets how an ion scatters and slows in plasma etching, sputtering and implantation. Each value is that of the lowest electronic state found with the nuclei at rest. A real collision can be too fast to stay in that state, and can eject electrons, and in a solid the neighbours change the last few eV.", "method": "All-electron calculations in PySCF, spin-unrestricted, with scalar relativity (spin-free X2C), Gaussian nuclei, density fitting and no spin–orbit coupling. The basis is Dyall's uncontracted all-electron triple-zeta one, to which we added even-tempered diffuse functions, and d and f functions in its gaps. It has no counterpoise correction. Of the functionals, r²SCAN is the main one, and only ωB97M-V has a term for dispersion.", "search": "At each distance r²SCAN searched the spins and the numbers of filled σ, π, δ and φ orbitals, in the like double-zeta basis, with real orbitals and the symmetry C2v. It moved one electron at a time, tried the neighbouring distances' configurations and orbitals, and tried opposite spins on the two atoms. The other methods ranked up to twelve of its configurations within 2 eV of its lowest, in that basis. Its own lowest few and each of theirs were then run in the triple-zeta basis, where each method gives its lowest. They all start from r²SCAN's orbitals, so they can miss a state that it puts higher or lacks, as where Hartree–Fock would part the two spins further, or slide into another of the same symmetry. No solution's stability was tested, so one may be a saddle point, and too high. For each free atom, up to eight within 2 eV were run in every method. A d-block atom was also run from every high-spin filling of its s and d orbitals, and of their hybrids. Under about 100 eV, Hartree–Fock then made a like search of its own for the pair, and gives the lower of its two results. MP2 and CCSD(T) weren't run on that search's states.", "correlated_methods": "CCSD(T) is unrestricted MP2 in the triple-zeta basis, plus the difference between CCSD(T) and MP2 in the double-zeta one, without its highest empty orbitals. For the pair it's the lowest over the configurations that are lowest in r²SCAN, ωB97M-V or MP2. A run with an amplitude over 0.6 has broken down, and isn't counted, for the pair or for an atom. CCSD(T) also needs the same Hartree–Fock determinant in both bases. So under 100 eV it isn't given where a jump in the difference between their MP2 correlation energies suggests otherwise, as at about 0.2% of points. MP2 and CCSD(T) correlate the outer 26 of the 54 electrons, and are given only at distances where a gap still lies between those and the rest. In MP2 tests of four heavy pairs that freeze shallow shells, that raised the repulsion by up to 4% at 20 to 110 eV, and by up to 16% at a few eV.", "formulas": "ZBL, Kr–C and Molière aren't calculations of this pair. They're the general screened Coulomb formulas that simulators of sputtering and implantation use, with the last two on Firsov's screening length, as in SDTrimSP's manual (Mutzke et al., report IPP 2019-02).", "numerical_checks": "A sample of 89 pairs was searched again, about twice as widely. Atoms with open d shells are the hardest to search, and there is one such atom in 39 of those pairs, and two in 14. Of the sample's 1845 distances, the second search was over 0.05 eV lower at 5 (at worst by 0.08 eV, for Mg–La at 2.2 Å, or 4% of its energy of 2.11 eV), and the first at 4 (at worst by 0.12 eV, for Br–Zr at 2 Å, or 7.1% of its energy of -1.67 eV). At 24 test geometries of 12 pairs, a much finer grid, exact integrals on the same density, and dropping fewer nearly dependent functions each moved r²SCAN's repulsion by at most 0.004 eV, and at most 0.7%.", "lab_check": "This sort of pair hasn't been checked against measurements, which we have only for pairs of noble gases. Pairs of noble gases missed our check against 26 curves of 14 pairs, which were fitted to the scattering of fast beams between 1954 and 1974, and mostly come from one review (Leonas, Sov. Phys. Usp. 15, 266 (1973)). At the middles of those curves, from 0.4 to 78 eV, r²SCAN's closest approach is off by a mean 5.4% (the mark was 5%, the signed mean is +3.7% and the worst 13%), CCSD(T)'s by 5.4% and the ZBL formula's by 9.7%. In its changes between pairs, of a mean 0.61 Å, r²SCAN is off by 21% (the mark was a third), with the right sign in 219 of the 222 over 0.1 Å.", "free_atoms_in_r²SCAN": {"K": {"spin": 1, "highest_filled_level_eV": -2.59}, "Br": {"spin": 1, "highest_filled_level_eV": -7.75}}, "energies_eV": [{"distance_Å": 0.2, "r²SCAN": 12078.9, "LDA": 12055.6, "PBE0": 12074.6, "ωB97M-V": 12080.4, "Hartree–Fock": 12094.9, "ZBL": 11887.0, "Kr–C": 11830.0, "Molière": 11487.2}, {"distance_Å": 0.25, "r²SCAN": 7374.5, "LDA": 7356.6, "PBE0": 7371.4, "ωB97M-V": 7376.0, "Hartree–Fock": 7386.2, "ZBL": 7332.2, "Kr–C": 7372.1, "Molière": 7312.4}, {"distance_Å": 0.3, "r²SCAN": 4801.1, "LDA": 4786.2, "PBE0": 4798.8, "ωB97M-V": 4802.6, "Hartree–Fock": 4811.1, "ZBL": 4786.9, "Kr–C": 4861.4, "Molière": 4970.9}, {"distance_Å": 0.35, "r²SCAN": 3311.6, "LDA": 3298.4, "PBE0": 3309.7, "ωB97M-V": 3313.0, "Hartree–Fock": 3321.1, "ZBL": 3259.6, "Kr–C": 3336.6, "Molière": 3537.5}, {"distance_Å": 0.4, "r²SCAN": 2387.7, "LDA": 2375.8, "PBE0": 2386.4, "ωB97M-V": 2389.3, "Hartree–Fock": 2398.8, "MP2": 2393.8, "CCSD(T)": 2394.8, "ZBL": 2293.9, "Kr–C": 2360.8, "Molière": 2601.0}, {"distance_Å": 0.45, "r²SCAN": 1726.5, "LDA": 1717.1, "PBE0": 1725.6, "ωB97M-V": 1728.0, "Hartree–Fock": 1734.7, "MP2": 1730.6, "CCSD(T)": 1731.2, "ZBL": 1657.7, "Kr–C": 1711.3, "Molière": 1958.4}, {"distance_Å": 0.5, "r²SCAN": 1246.6, "LDA": 1239.0, "PBE0": 1246.0, "ωB97M-V": 1248.0, "Hartree–Fock": 1252.9, "MP2": 1248.9, "CCSD(T)": 1249.6, "ZBL": 1224.3, "Kr–C": 1265.6, "Molière": 1500.8}, {"distance_Å": 0.6, "r²SCAN": 703.3, "LDA": 697.7, "PBE0": 703.2, "ωB97M-V": 704.7, "Hartree–Fock": 709.0, "MP2": 704.8, "CCSD(T)": 705.5, "ZBL": 703.1, "Kr–C": 726.7, "Molière": 915.0}, {"distance_Å": 0.7, "r²SCAN": 435.6, "LDA": 431.1, "PBE0": 435.7, "ωB97M-V": 437.1, "Hartree–Fock": 441.6, "MP2": 436.8, "CCSD(T)": 437.6, "ZBL": 425.3, "Kr–C": 439.0, "Molière": 577.1}, {"distance_Å": 0.8, "r²SCAN": 285.3, "LDA": 281.3, "PBE0": 285.5, "ωB97M-V": 286.7, "Hartree–Fock": 291.6, "MP2": 286.4, "CCSD(T)": 287.3, "ZBL": 267.4, "Kr–C": 275.7, "Molière": 372.5}, {"distance_Å": 0.9, "r²SCAN": 190.9, "LDA": 187.3, "PBE0": 191.0, "ωB97M-V": 192.1, "Hartree–Fock": 197.1, "MP2": 191.8, "CCSD(T)": 192.7, "ZBL": 173.2, "Kr–C": 178.4, "Molière": 244.5}, {"distance_Å": 1.0, "r²SCAN": 128.0, "LDA": 124.7, "PBE0": 128.0, "ωB97M-V": 129.1, "Hartree–Fock": 133.4, "MP2": 128.7, "CCSD(T)": 129.6, "ZBL": 115.0, "Kr–C": 118.1, "Molière": 162.5}, {"distance_Å": 1.1, "r²SCAN": 85.52, "LDA": 82.94, "PBE0": 85.75, "ωB97M-V": 86.73, "Hartree–Fock": 90.4, "MP2": 86.31, "CCSD(T)": 86.94, "ZBL": 77.88, "Kr–C": 79.55, "Molière": 109.2}, {"distance_Å": 1.2, "r²SCAN": 58.21, "LDA": 55.44, "PBE0": 58.11, "ωB97M-V": 58.59, "Hartree–Fock": 62.37, "MP2": 58.24, "CCSD(T)": 58.79, "ZBL": 53.71, "Kr–C": 54.35, "Molière": 73.93}, {"distance_Å": 1.3, "r²SCAN": 40.47, "LDA": 38.05, "PBE0": 40.37, "ωB97M-V": 40.75, "Hartree–Fock": 44.09, "MP2": 40.53, "CCSD(T)": 40.99, "ZBL": 37.64, "Kr–C": 37.54, "Molière": 50.42}, {"distance_Å": 1.4, "r²SCAN": 28.64, "LDA": 26.83, "PBE0": 28.74, "ωB97M-V": 29.42, "Hartree–Fock": 32.05, "MP2": 29.24, "CCSD(T)": 29.65, "ZBL": 26.77, "Kr–C": 26.16, "Molière": 34.59}, {"distance_Å": 1.5, "r²SCAN": 20.28, "LDA": 18.6, "PBE0": 20.36, "ωB97M-V": 20.8, "Hartree–Fock": 23.4, "MP2": 20.94, "CCSD(T)": 21.14, "ZBL": 19.3, "Kr–C": 18.36, "Molière": 23.86}, {"distance_Å": 1.6, "r²SCAN": 13.74, "LDA": 12.27, "PBE0": 13.83, "ωB97M-V": 14.21, "Hartree–Fock": 17.05, "MP2": 14.11, "CCSD(T)": 14.55, "ZBL": 14.09, "Kr–C": 12.96, "Molière": 16.53}, {"distance_Å": 1.8, "r²SCAN": 5.17, "LDA": 4.054, "PBE0": 5.241, "ωB97M-V": 5.461, "Hartree–Fock": 7.711, "MP2": 5.425, "CCSD(T)": 5.762, "ZBL": 7.766, "Kr–C": 6.549, "Molière": 8.019}, {"distance_Å": 2.0, "r²SCAN": 0.397, "LDA": -0.423, "PBE0": 0.482, "ωB97M-V": 0.578, "Hartree–Fock": 2.359, "MP2": 0.548, "CCSD(T)": 0.815, "ZBL": 4.45, "Kr–C": 3.357, "Molière": 3.94}, {"distance_Å": 2.2, "r²SCAN": -2.143, "LDA": -2.738, "PBE0": -2.032, "ωB97M-V": -2.016, "Hartree–Fock": -0.554, "MP2": -2.047, "CCSD(T)": -1.83, "ZBL": 2.632, "Kr–C": 1.74, "Molière": 1.955}, {"distance_Å": 2.4, "r²SCAN": -3.395, "LDA": -3.828, "PBE0": -3.262, "ωB97M-V": -3.297, "Hartree–Fock": -2.04, "MP2": -3.32, "CCSD(T)": -3.138, "ZBL": 1.597, "Kr–C": 0.91, "Molière": 0.979}], "closest_approach": {"about": "The turning point of a head-on collision with that energy in the centre-of-mass frame, by interpolating each method's energies.", "values": [{"energy_eV": 1, "distance_Å": {"r²SCAN": 1.966, "LDA": 1.921, "PBE0": 1.971, "ωB97M-V": 1.977, "Hartree–Fock": 2.078, "MP2": 1.975, "CCSD(T)": 1.99, "ZBL": 2.595, "Kr–C": 2.371, "Molière": 2.394}, "formulas'_errors_in_%_of_r²SCAN's_distance": {"ZBL": 32.0, "Kr–C": 20.6, "Molière": 21.7}, "of_the_methods_but_Hartree–Fock": {"spread_in_%_of_r²SCAN's_distance": 3.5, "against_ZBL": "all stop the atoms closer together"}}, {"energy_eV": 3, "distance_Å": {"r²SCAN": 1.876, "LDA": 1.837, "PBE0": 1.879, "ωB97M-V": 1.886, "Hartree–Fock": 1.969, "MP2": 1.884, "CCSD(T)": 1.896, "ZBL": 2.149, "Kr–C": 2.034, "Molière": 2.077}, "formulas'_errors_in_%_of_r²SCAN's_distance": {"ZBL": 14.5, "Kr–C": 8.4, "Molière": 10.7}, "of_the_methods_but_Hartree–Fock": {"spread_in_%_of_r²SCAN's_distance": 3.2, "against_ZBL": "all stop the atoms closer together"}}, {"energy_eV": 10, "distance_Å": {"r²SCAN": 1.673, "LDA": 1.644, "PBE0": 1.675, "ωB97M-V": 1.682, "Hartree–Fock": 1.74, "MP2": 1.68, "CCSD(T)": 1.689, "ZBL": 1.713, "Kr–C": 1.675, "Molière": 1.739}, "formulas'_errors_in_%_of_r²SCAN's_distance": {"ZBL": 2.4, "Kr–C": 0.1, "Molière": 3.9}, "of_the_methods_but_Hartree–Fock": {"spread_in_%_of_r²SCAN's_distance": 2.7, "against_ZBL": "all stop the atoms closer together"}}, {"energy_eV": 30, "distance_Å": {"r²SCAN": 1.386, "LDA": 1.368, "PBE0": 1.387, "ωB97M-V": 1.394, "Hartree–Fock": 1.421, "MP2": 1.392, "CCSD(T)": 1.396, "ZBL": 1.366, "Kr–C": 1.362, "Molière": 1.438}, "formulas'_errors_in_%_of_r²SCAN's_distance": {"ZBL": -1.5, "Kr–C": -1.8, "Molière": 3.7}, "of_the_methods_but_Hartree–Fock": {"spread_in_%_of_r²SCAN's_distance": 2.0, "against_ZBL": "all stop the atoms farther apart"}}, {"energy_eV": 100, "distance_Å": {"r²SCAN": 1.061, "LDA": 1.054, "PBE0": 1.061, "ωB97M-V": 1.064, "Hartree–Fock": 1.074, "MP2": 1.063, "CCSD(T)": 1.065, "ZBL": 1.035, "Kr–C": 1.042, "Molière": 1.122}, "formulas'_errors_in_%_of_r²SCAN's_distance": {"ZBL": -2.4, "Kr–C": -1.8, "Molière": 5.8}, "of_the_methods_but_Hartree–Fock": {"spread_in_%_of_r²SCAN's_distance": 1.0, "against_ZBL": "all stop the atoms farther apart"}}, {"energy_eV": 300, "distance_Å": {"r²SCAN": 0.788, "LDA": 0.785, "PBE0": 0.788, "ωB97M-V": 0.789, "Hartree–Fock": 0.793, "MP2": 0.789, "CCSD(T)": 0.789, "ZBL": 0.775, "Kr–C": 0.781, "Molière": 0.851}, "formulas'_errors_in_%_of_r²SCAN's_distance": {"ZBL": -1.7, "Kr–C": -0.8, "Molière": 8.0}, "of_the_methods_but_Hartree–Fock": {"spread_in_%_of_r²SCAN's_distance": 0.6, "against_ZBL": "all stop the atoms farther apart"}}, {"energy_eV": 1000, "distance_Å": {"r²SCAN": 0.536, "LDA": 0.535, "PBE0": 0.536, "ωB97M-V": 0.537, "Hartree–Fock": 0.537, "MP2": 0.537, "CCSD(T)": 0.537, "ZBL": 0.535, "Kr–C": 0.541, "Molière": 0.581}, "formulas'_errors_in_%_of_r²SCAN's_distance": {"ZBL": -0.2, "Kr–C": 0.9, "Molière": 8.4}, "of_the_methods_but_Hartree–Fock": {"spread_in_%_of_r²SCAN's_distance": 0.3, "against_ZBL": "all stop the atoms farther apart"}}, {"energy_eV": 3000, "distance_Å": {"r²SCAN": 0.3647, "LDA": 0.364, "PBE0": 0.3646, "ωB97M-V": 0.3647, "Hartree–Fock": 0.3652, "ZBL": 0.3614, "Kr–C": 0.365, "Molière": 0.3762}, "formulas'_errors_in_%_of_r²SCAN's_distance": {"ZBL": -0.9, "Kr–C": 0.1, "Molière": 3.2}, "of_the_methods_but_Hartree–Fock": {"spread_in_%_of_r²SCAN's_distance": 0.2, "against_ZBL": "all stop the atoms farther apart"}}]}, "momentum_transfer_cross_section": {"about": "The classical scattering integral of 1 − cos θ over the impact area, at that energy in the centre-of-mass frame, by our own quadrature. A calculated curve counts only where it's positive, so the pair's attraction is left out. The nuclear stopping is the energy that the moving atom loses to one at rest, integrated over the impact area, and so is that area times half its loss in a head-on collision. It's for the elements' mean masses, and leaves out electronic stopping.", "values": [{"energy_eV": 100, "area_Å²": {"r²SCAN": 4.23, "LDA": 4.15, "PBE0": 4.23, "ωB97M-V": 4.25, "Hartree–Fock": 4.36, "MP2": 4.24, "CCSD(T)": 4.26, "ZBL": 4.0, "Kr–C": 4.04, "Molière": 4.62}, "formulas'_errors_in_%_of_r²SCAN's_area": {"ZBL": -5.5, "Kr–C": -4.5, "Molière": 9.3}, "nuclear_stopping": {"K on Br": {"energy_in_the_laboratory_eV": 149, "eV_Å²": {"r²SCAN": 278.0, "ZBL": 263.0}}, "Br on K": {"energy_in_the_laboratory_eV": 304, "eV_Å²": {"r²SCAN": 568.0, "ZBL": 537.0}}}}, {"energy_eV": 300, "area_Å²": {"r²SCAN": 2.44, "LDA": 2.42, "PBE0": 2.44, "ωB97M-V": 2.45, "Hartree–Fock": 2.48, "MP2": 2.45, "CCSD(T)": 2.45, "ZBL": 2.31, "Kr–C": 2.35, "Molière": 2.77}, "formulas'_errors_in_%_of_r²SCAN's_area": {"ZBL": -5.4, "Kr–C": -3.7, "Molière": 13.7}, "nuclear_stopping": {"K on Br": {"energy_in_the_laboratory_eV": 447, "eV_Å²": {"r²SCAN": 481.0, "ZBL": 455.0}}, "Br on K": {"energy_in_the_laboratory_eV": 913, "eV_Å²": {"r²SCAN": 983.0, "ZBL": 930.0}}}}, {"energy_eV": 1000, "area_Å²": {"r²SCAN": 1.17, "LDA": 1.16, "PBE0": 1.17, "ωB97M-V": 1.17, "Hartree–Fock": 1.17, "MP2": 1.17, "CCSD(T)": 1.17, "ZBL": 1.15, "Kr–C": 1.18, "Molière": 1.39}, "formulas'_errors_in_%_of_r²SCAN's_area": {"ZBL": -1.1, "Kr–C": 1.0, "Molière": 18.9}, "nuclear_stopping": {"K on Br": {"energy_in_the_laboratory_eV": 1489, "eV_Å²": {"r²SCAN": 766.0, "ZBL": 758.0}}, "Br on K": {"energy_in_the_laboratory_eV": 3044, "eV_Å²": {"r²SCAN": 1570.0, "ZBL": 1550.0}}}}, {"energy_eV": 3000, "area_Å²": {"r²SCAN": 0.566, "LDA": 0.564, "PBE0": 0.565, "ωB97M-V": 0.566, "Hartree–Fock": 0.567, "ZBL": 0.553, "Kr–C": 0.566, "Molière": 0.63}, "formulas'_errors_in_%_of_r²SCAN's_area": {"ZBL": -2.2, "Kr–C": 0.0, "Molière": 11.3}, "nuclear_stopping": {"K on Br": {"energy_in_the_laboratory_eV": 4468, "eV_Å²": {"r²SCAN": 1120.0, "ZBL": 1090.0}}, "Br on K": {"energy_in_the_laboratory_eV": 9131, "eV_Å²": {"r²SCAN": 2280.0, "ZBL": 2230.0}}}}]}, "electronic_states": {"about": "In r²SCAN. The screening is the energy as a share of the bare nuclei's repulsion. The spin is the excess of electrons with one spin over those with the other, or 2S. Where S² is well over S(S + 1), the determinant mixes several spin states, and its spin needn't be the true ground state's. Other methods' spins are given where their lowest configuration's differs. A dipole is positive if the second atom's end is. The next configuration's energy is over the lowest's, and is given only where one that was run lies within 1 eV. It has to differ in its numbers of σ, π, δ or φ electrons, or of doubly filled orbitals.", "values": [{"distance_Å": 0.2, "screening": 0.252, "electrons": "22 σ, 24 π, 8 δ", "spin": 0, "S²": 0.0, "highest_filled_level_eV": -5.44, "dipole_D": 0.58, "starts_tried": 4}, {"distance_Å": 0.25, "screening": 0.193, "electrons": "22 σ, 24 π, 8 δ", "spin": 0, "S²": 0.0, "highest_filled_level_eV": -6.02, "dipole_D": -1.59, "starts_tried": 5}, {"distance_Å": 0.3, "screening": 0.15, "electrons": "22 σ, 24 π, 8 δ", "spin": 0, "S²": 0.0, "highest_filled_level_eV": -5.54, "dipole_D": -2.6, "starts_tried": 5}, {"distance_Å": 0.35, "screening": 0.121, "electrons": "22 σ, 24 π, 8 δ", "spin": 0, "S²": 0.0, "highest_filled_level_eV": -5.57, "dipole_D": -2.96, "starts_tried": 7}, {"distance_Å": 0.4, "screening": 0.0997, "electrons": "22 σ, 24 π, 8 δ", "spin": 0, "S²": 0.0, "highest_filled_level_eV": -5.23, "dipole_D": -3.44, "starts_tried": 7}, {"distance_Å": 0.45, "screening": 0.0811, "electrons": "24 σ, 23 π, 7 δ", "spin": 2, "S²": 2.01, "highest_filled_level_eV": -4.62, "dipole_D": -0.99, "next_configuration_eV": 0.7, "starts_tried": 22}, {"distance_Å": 0.5, "screening": 0.0651, "electrons": "24 σ, 23 π, 7 δ", "spin": 2, "S²": 2.01, "highest_filled_level_eV": -3.97, "dipole_D": -1.49, "next_configuration_eV": 0.24, "starts_tried": 21}, {"distance_Å": 0.6, "screening": 0.0441, "electrons": "24 σ, 23 π, 7 δ", "spin": 2, "S²": 2.0, "highest_filled_level_eV": -3.83, "dipole_D": -1.19, "next_configuration_eV": 0.43, "starts_tried": 20}, {"distance_Å": 0.7, "screening": 0.0318, "electrons": "24 σ, 24 π, 6 δ", "spin": 2, "S²": 2.0, "highest_filled_level_eV": -4.36, "dipole_D": -1.74, "next_configuration_eV": 0.93, "starts_tried": 13}, {"distance_Å": 0.8, "screening": 0.0238, "electrons": "24 σ, 24 π, 6 δ", "spin": 2, "S²": 2.0, "highest_filled_level_eV": -3.72, "dipole_D": -1.5, "next_configuration_eV": 0.8, "starts_tried": 18}, {"distance_Å": 0.9, "screening": 0.0179, "electrons": "24 σ, 24 π, 6 δ", "spin": 2, "S²": 2.0, "highest_filled_level_eV": -2.43, "dipole_D": -1.36, "next_configuration_eV": 0.65, "starts_tried": 18}, {"distance_Å": 1.0, "screening": 0.0134, "electrons": "25 σ, 24 π, 5 δ", "spin": 2, "S²": 2.0, "highest_filled_level_eV": -2.73, "dipole_D": 0.31, "next_configuration_eV": 0.01, "starts_tried": 19}, {"distance_Å": 1.1, "screening": 0.00982, "electrons": "25 σ, 24 π, 5 δ", "spin": 2, "S²": 2.0, "highest_filled_level_eV": -2.72, "dipole_D": -0.09, "spin_in_other_methods": {"MP2": 0, "CCSD(T)": 0}, "next_configuration_eV": 0.8, "starts_tried": 17}, {"distance_Å": 1.2, "screening": 0.00729, "electrons": "26 σ, 24 π, 4 δ", "spin": 0, "S²": 0.0, "highest_filled_level_eV": -2.9, "dipole_D": 0.37, "next_configuration_eV": 0.04, "starts_tried": 14}, {"distance_Å": 1.3, "screening": 0.00549, "electrons": "26 σ, 24 π, 4 δ", "spin": 0, "S²": 0.0, "highest_filled_level_eV": -2.9, "dipole_D": 0.52, "next_configuration_eV": 0.28, "starts_tried": 12}, {"distance_Å": 1.4, "screening": 0.00419, "electrons": "26 σ, 24 π, 4 δ", "spin": 2, "S²": 2.0, "highest_filled_level_eV": -2.64, "dipole_D": -0.65, "starts_tried": 13}, {"distance_Å": 1.5, "screening": 0.00318, "electrons": "26 σ, 24 π, 4 δ", "spin": 0, "S²": 0.24, "highest_filled_level_eV": -2.62, "dipole_D": -0.4, "spin_in_other_methods": {"Hartree–Fock": 2}, "next_configuration_eV": 0.15, "starts_tried": 12}, {"distance_Å": 1.6, "screening": 0.0023, "electrons": "26 σ, 24 π, 4 δ", "spin": 0, "S²": 0.0, "highest_filled_level_eV": -2.75, "dipole_D": -2.47, "next_configuration_eV": 1.0, "starts_tried": 8}, {"distance_Å": 1.8, "screening": 0.000972, "electrons": "26 σ, 24 π, 4 δ", "spin": 0, "S²": 0.0, "highest_filled_level_eV": -3.65, "dipole_D": -4.9, "starts_tried": 6}, {"distance_Å": 2.0, "screening": 8.29e-05, "electrons": "26 σ, 24 π, 4 δ", "spin": 0, "S²": 0.0, "highest_filled_level_eV": -4.52, "dipole_D": -6.29, "starts_tried": 5}, {"distance_Å": 2.2, "screening": -0.000492, "electrons": "26 σ, 24 π, 4 δ", "spin": 0, "S²": 0.0, "highest_filled_level_eV": -5.04, "dipole_D": -7.38, "starts_tried": 5}, {"distance_Å": 2.4, "screening": -0.000851, "electrons": "26 σ, 24 π, 4 δ", "spin": 0, "S²": 0.0, "highest_filled_level_eV": -5.25, "dipole_D": -8.37, "starts_tried": 5}]}, "convergence_with_the_basis": [{"distance_Å": 0.35, "r²SCAN_eV": {"double_zeta": 3339.8, "triple_zeta": 3311.6, "quadruple_zeta": 3308.6}, "triple_over_quadruple_in_%": 0.1}, {"distance_Å": 0.8, "r²SCAN_eV": {"double_zeta": 289.1, "triple_zeta": 285.3, "quadruple_zeta": 284.8}, "triple_over_quadruple_in_%": 0.2}, {"distance_Å": 1.4, "r²SCAN_eV": {"double_zeta": 29.03, "triple_zeta": 28.64, "quadruple_zeta": 28.55}, "triple_over_quadruple_in_%": 0.3}, {"distance_Å": 1.8, "r²SCAN_eV": {"double_zeta": 5.234, "triple_zeta": 5.17, "quadruple_zeta": 5.15}, "triple_over_quadruple_in_%": 0.4}], "against_VASP": {"about": "How close VASP's PAW files can come. These are other runs than those above: r²SCAN without spin and with Fermi smearing of 0.3 eV, for the pair and its atoms, so that both codes treat spin and occupations alike. The values are free energies. VASP had its PBE-made files, a cubic box of 11 Å and the stated cutoff. Its error is against PySCF with all electrons, and includes those of its frozen cores, its overlapping spheres, its cutoff and its box, and that of PySCF's basis. The box's reached 3.5% in tests with Cs, at 3 eV. VASP's error is given as a percentage only where the all-electron repulsion is over 3 eV. A null is a run that didn't converge or finish, as VASP's may not where its spheres overlap far.", "values": [{"distance_Å": 0.9, "all_electrons_eV": 191.4, "VASP_eV": {"K_pv and Br at 400 eV": 108.9, "K_sv and Br at 400 eV": 145.0, "K_sv_GW and Br_GW at 900 eV": 181.6}, "error_in_%": {"K_pv and Br at 400 eV": -43.1, "K_sv and Br at 400 eV": -24.3, "K_sv_GW and Br_GW at 900 eV": -5.1}}, {"distance_Å": 1.0, "all_electrons_eV": 128.2, "VASP_eV": {"K_pv and Br at 400 eV": 75.31, "K_sv and Br at 400 eV": 99.39, "K_sv_GW and Br_GW at 900 eV": 121.8}, "error_in_%": {"K_pv and Br at 400 eV": -41.3, "K_sv and Br at 400 eV": -22.5, "K_sv_GW and Br_GW at 900 eV": -5.0}}, {"distance_Å": 1.1, "all_electrons_eV": 85.97, "VASP_eV": {"K_pv and Br at 400 eV": 53.82, "K_sv and Br at 400 eV": 69.74, "K_sv_GW and Br_GW at 900 eV": 81.97}, "error_in_%": {"K_pv and Br at 400 eV": -37.4, "K_sv and Br at 400 eV": -18.9, "K_sv_GW and Br_GW at 900 eV": -4.6}}, {"distance_Å": 1.2, "all_electrons_eV": 58.36, "VASP_eV": {"K_pv and Br at 400 eV": 40.28, "K_sv and Br at 400 eV": 50.31, "K_sv_GW and Br_GW at 900 eV": 56.1}, "error_in_%": {"K_pv and Br at 400 eV": -31.0, "K_sv and Br at 400 eV": -13.8, "K_sv_GW and Br_GW at 900 eV": -3.9}}, {"distance_Å": 1.3, "all_electrons_eV": 40.69, "VASP_eV": {"K_pv and Br at 400 eV": 31.7, "K_sv and Br at 400 eV": 37.34, "K_sv_GW and Br_GW at 900 eV": 39.52}, "error_in_%": {"K_pv and Br at 400 eV": -22.1, "K_sv and Br at 400 eV": -8.2, "K_sv_GW and Br_GW at 900 eV": -2.9}}, {"distance_Å": 1.4, "all_electrons_eV": 28.98, "VASP_eV": {"K_pv and Br at 400 eV": 25.73, "K_sv and Br at 400 eV": 28.01, "K_sv_GW and Br_GW at 900 eV": 28.5}, "error_in_%": {"K_pv and Br at 400 eV": -11.2, "K_sv and Br at 400 eV": -3.4, "K_sv_GW and Br_GW at 900 eV": -1.7}}, {"distance_Å": 1.5, "all_electrons_eV": 20.5, "VASP_eV": {"K_pv and Br at 400 eV": 20.34, "K_sv and Br at 400 eV": 20.55, "K_sv_GW and Br_GW at 900 eV": 20.35}, "error_in_%": {"K_pv and Br at 400 eV": -0.8, "K_sv and Br at 400 eV": 0.2, "K_sv_GW and Br_GW at 900 eV": -0.7}}, {"distance_Å": 1.6, "all_electrons_eV": 14.1, "VASP_eV": {"K_pv and Br at 400 eV": 15.19, "K_sv and Br at 400 eV": 14.47, "K_sv_GW and Br_GW at 900 eV": 14.06}, "error_in_%": {"K_pv and Br at 400 eV": 7.8, "K_sv and Br at 400 eV": 2.6, "K_sv_GW and Br_GW at 900 eV": -0.2}}, {"distance_Å": 1.8, "all_electrons_eV": 5.596, "VASP_eV": {"K_pv and Br at 400 eV": 6.899, "K_sv and Br at 400 eV": 5.91, "K_sv_GW and Br_GW at 900 eV": 5.595}, "error_in_%": {"K_pv and Br at 400 eV": 23.3, "K_sv and Br at 400 eV": 5.6, "K_sv_GW and Br_GW at 900 eV": 0.0}}, {"distance_Å": 2.0, "all_electrons_eV": 0.832, "VASP_eV": {"K_pv and Br at 400 eV": 1.62, "K_sv and Br at 400 eV": 1.004, "K_sv_GW and Br_GW at 900 eV": 0.84}}, {"distance_Å": 2.2, "all_electrons_eV": -1.707, "VASP_eV": {"K_pv and Br at 400 eV": -1.295, "K_sv and Br at 400 eV": -1.603, "K_sv_GW and Br_GW at 900 eV": -1.686}}]}, "run_times": ["a free atom's levels in PySCF, in r²SCAN and then Hartree–Fock, to choose its frozen core, 2 runs (1 atoms): 3 to 5 s each on 16 vCPUs (AMD EPYC).", "all-electron runs of a free atom in PySCF: a search of its configurations in r²SCAN, and then LDA, PBE0, ωB97M-V, Hartree–Fock, MP2 and CCSD(T), 2 runs (1 atoms): 12 to 13 s each on 16 vCPUs (AMD EPYC).", "all-electron runs of the pair at each distance in PySCF: a search of its configurations in r²SCAN, and then LDA, PBE0, ωB97M-V, Hartree–Fock, MP2 and CCSD(T) (2 atoms): 1,390 s on 32 vCPUs (Intel Xeon).", "a search of the pair's configurations, in all-electron Hartree–Fock in PySCF (2 atoms): 465 s on 16 vCPUs (AMD EPYC).", "all-electron r²SCAN single points without spin in PySCF, of the pair and its atoms (2 atoms): 66 s on 16 vCPUs (AMD EPYC)."]}